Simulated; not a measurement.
{"formula": "Ba5TeSe4", "space_group": "Immm", "property": "surface energy and band edges", "of": {"face": "(0 0 1)", "termination": "half a plane of BaTe, with Se at 2.39 Å beneath it as cut"}, "method": {"name": "r²SCAN+rVV10 on a slab, with HSE06 for the band edges that are marked so", "program": "dft", "known_error": "In our tests on ten faces, ionisation energies were on average 0.4 eV off in HSE06 and 0.8 in r²SCAN, and up to 1.1 and 1.7 too low (MgO), and seven faces' affinities 0.3 and 0.4 eV off on average, and up to 0.9 and 1.2; the surface energy is untested."}, "notes": ["The band edges are the crystal's own, and leave out the face's states in the gap.", "The cut leaves half of one plane on each side, and a face that ends in a whole plane can have very different values.", "The cut breaks 6.3 Ba–Se (3.36 Å) and 6.3 Ba–Te (3.46 Å) bonds per nm², for the two new faces together.", "The slab is bare and stoichiometric. A learned potential (PET-OMat) chose its cut and starting positions, from which r²SCAN+rVV10 relaxed it, with its middle held. A reconstruction may have been missed.", "The remaining notes are on the crystal's structure and ground state.", "The gap in r²SCAN+rVV10 is typically 20 to 30% too narrow, by our tests.", "With spin–orbit coupling a gap in r²SCAN+rVV10 is usually too narrow, so it needn't be nearer the real one than the gap without."], "values": {"surface_energy_J_per_m2": 0.59, "ionisation_energy_eV": 4.99, "electron_affinity_eV": 2.88, "ionisation_energy_hse06_eV": 5.24, "electron_affinity_hse06_eV": 2.68, "gap_at_face_eV": 1.83, "filled_surface_states_above_valence_top_eV": 0.28, "tensile_surface_stress_averaged_over_directions_N_per_m": 0.4, "outer_atoms_move_out_from_slab_middle_A": {"Ba": -0.26, "Te": 0.06}}, "structure": {"cell": {"a": 4.723, "b": 6.708, "c": 23.667}, "sites": [["Ba", "2a", 0, 0, 0], ["Ba", "4i", 0, 0, 0.1987], ["Ba", "4i", 0, 0, 0.3934], ["Te", "2d", 0.5, 0, 0.5], ["Se", "4j", 0.5, 0, 0.1009], ["Se", "4j", 0.5, 0, 0.2971]], "relaxed_in": "r²SCAN+rVV10", "starting_structure": "a calculated one from the Alexandria database", "slab": {"atoms": 40, "thickness_A": 23.7, "surface_cell": {"a": 6.71, "b": 9.45, "gamma": 90.0}}}, "ground_state": {"method": "r²SCAN+rVV10", "program": "dft", "energy_above_hull_meV_per_atom": 14, "magnetic_order": "none"}, "notes_on_the_results": {"notes": ["The values leave out spin–orbit coupling, which takes the crystal's gap from 2.10 to 1.92 eV, and can move both band edges."]}, "run_times": {"this_property": ["The learned potential PET-OMat, first guess at the structure, which DFT may not use (10 atoms): 9 s on 4 vCPUs (AMD EPYC).", "The learned potential PET-OMat, screening and relaxations of candidate slabs, 3 runs (at most 128 atoms): from 32 s (1 face) to 4.7 min (14 faces) on 16 vCPUs, summing to 5.7 min.", "r²SCAN+rVV10 relaxation in a fixed cell, 6 runs (cell with vacuum, 4 steps): from 14 s (20 atoms, 6 k-points) to 41 s (60 atoms, 4 k-points) on 16 vCPUs (AMD EPYC), summing to 2.7 min.", "r²SCAN+rVV10 single point, 7 runs: from 8 s (20 atoms, 3×3×3 k-mesh) to 52 s (60 atoms, 9 k-points, cell with vacuum) on 16 vCPUs (AMD EPYC), summing to 2.7 min.", "r²SCAN+rVV10 single point, 5 runs: from 14 s (10 atoms, 40 k-points) to 39 s (40 atoms, 2 k-points, cell with vacuum) on 4 vCPUs (AMD EPYC), summing to 2.3 min.", "r²SCAN+rVV10 single point with band energies, 3 runs (cell with vacuum): from 40 s (40 atoms, 9 k-points, bands at 14 k-points) to 1.8 min (60 atoms, 5 k-points, bands at 13 k-points) on 16 vCPUs (AMD EPYC), summing to 4.2 min.", "r²SCAN+rVV10 single point with band energies (10 atoms, 25 k-points, bands at 1 k-point): 9 s on 4 vCPUs (AMD EPYC).", "HSE06 single point with band energies (10 atoms, 25 k-points, bands at 5 k-points): 16 s on 16 vCPUs (AMD EPYC).", "HSE06 single point, 3 runs (cell with vacuum): from 32 s (20 atoms, 4 k-points) to 2.1 min (40 atoms, 3 k-points) on 16 vCPUs (AMD EPYC), summing to 3.9 min.", "Together these used 5.4 vCPU-hours.", "These runs were for 3 cuts of its faces together."]}}